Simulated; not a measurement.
{"formula": "Rb4Ce3PuSe8", "space_group": "R-3m", "property": "magnetic ground state among collinear orders", "method": {"name": "r²SCAN+rVV10", "program": "dft", "known_error": "On compounds of Ce, Yb and the actinides in our tests, it told rightly whether a magnet has a net moment or is an antiferromagnet in 29 of 41, and gave moments to 30 of 43 that have no magnetic order."}, "notes": ["The moments are spins alone, and a site's is that within a sphere whose radius is about 0.4 of its atom's shortest bond.", "A label such as Se2 counts that element's sites, in the structure's order.", "The values with spin–orbit coupling rest on a further run, with no atom moved and the spins started along c. All the others leave it out. A small change in Ce's spin doesn't show that the coupling matters little.", "r²SCAN leaves the 4f electron of trivalent Ce at the Fermi level, which can make an insulator a metal. A partly filled 4f shell has several states in r²SCAN, and a calculation can end in one that is up to 0.1 eV per atom above the lowest.", "A partly filled 5f shell has several states in r²SCAN, and a calculation can end in one that is up to 0.1 eV per atom above the lowest, with another gap and another ranking of the magnetic orders.", "The moments on plutonium are the spins alone, without the orbital moment, which opposes the spin and is usually as large or larger. The real moments on plutonium, and their order, may be quite different, or they may vanish. With five 5f electrons plutonium's real moment is about 1 μB at most, and with six it is zero, so a larger spin here doesn't mean a larger real moment.", "The fillings of the 5f orbitals in these states weren't compared, so some of the difference between them may not be a coupling of the spins.", "r²SCAN puts the filled 5f levels of plutonium too high and the empty ones too low, so the real gap may be much wider than r²SCAN's.", "The moment on Ce is the spin alone, without the orbital moment, which opposes the spin and is usually larger."], "caution": "Some of these results are doubtful; see the notes after them.", "structure": {"cell": {"a": 8.757, "c": 23.589}, "sites": [["Rb", "3a", 0, 0, 0], ["Rb", "9e", 0.5, 0, 0], ["Ce", "9d", 0.5, 0, 0.5], ["Pu", "3b", 0, 0, 0.5], ["Se", "6c", 0, 0, 0.2346], ["Se", "18h", 0.1651, 0.8349, 0.567]], "relaxed_in": "r²SCAN+rVV10", "starting_structure": "a calculated one from the Alexandria database"}, "values": {"magnetic_order": "ferrimagnetic", "kind_of_order_is_decided_in_this_method": true, "net_moment_μB_per_formula_unit": 6.0, "magnetisation_T": 0.13, "site_moments_μB": {"Ce": [1.02, -1.01], "Pu": 4.84, "Se2": -0.03}, "with_spin_orbit": {"sizes_of_spin_moments_μB": {"Ce": 1.0, "Pu": 4.66}, "net_spin_moment_μB_per_formula_unit": 5.84}, "without_it_on_the_same_k_points": {"sizes_of_spin_moments_μB": {"Ce": 1.01, "Pu": 4.84}, "net_spin_moment_μB_per_formula_unit": 6.0}, "list_of_orders": [{"order": "the ground state's order (spins opposed in 2/3 of the Ce–Ce pairs at 4.38 Å, 2/3 at 8.26 Å and 1/3 of the Ce–Pu pairs at 4.38 Å)", "energy_meV_per_magnetic_atom": -56}, {"order": "spins opposed in 2/3 of the Ce–Ce pairs at 4.38 Å, 2/3 at 8.26 Å and 2/3 of the Ce–Pu pairs at 4.38 Å", "energy_meV_per_magnetic_atom": -38}, {"order": "spins opposed in none of the Ce–Ce pairs at 4.38 Å, none at 8.26 Å and half of the Ce–Pu pairs at 4.38 Å", "energy_meV_per_magnetic_atom": -5.7}, {"order": "parallel spins", "energy_meV_per_magnetic_atom": 0}, {"order": "Ce opposed to Pu (spins opposed in none of the Ce–Ce pairs at 4.38 Å, none at 8.26 Å and all of the Ce–Pu pairs at 4.38 Å)", "energy_meV_per_magnetic_atom": 3.9}]}, "ground_state": {"method": "r²SCAN+rVV10", "program": "dft", "energy_above_hull_meV_per_atom": 0}, "notes_on_the_results": {"notes": ["By their coarse meshes of k-points, the list's energies can be several meV off.", "Ce spins are opposed in 2/3 of the Ce–Ce pairs at 4.38 Å.", "This is the lowest state found from six collinear starts. The list's distances and energies, per Ce or Pu atom, are from rougher runs with fewer k-points, on the structure relaxed from parallel spins. With the full k-points, and relaxed only where that promised a gain, this state lies 56 meV per Ce or Pu atom below parallel spins. Relaxing this order promised next to no gain, so its structure is the one to which the parallel start relaxed. The list leaves out further states, from +49 up. In the list, the states at −5.7, 0 and +3.9 are metals."]}}